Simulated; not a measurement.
{"formula": "Na2SnF4", "space_group": "C2/c", "property": "band gap", "method": {"name": "HSE06, without phonons or spin–orbit coupling, but for the values that name the coupling", "program": "dft"}, "notes": ["HSE06's band edges were sought on its k-mesh, at points where the ground state's bands lie at or near their edges, and where its own levels pointed to a narrower gap. So a place that symmetry doesn't fix is usually taken from those bands, and is only rough.", "The change that spin–orbit coupling makes to the gap is from HSE06 made self-consistent with it.", "Coordinates of k are in the reciprocal axes of the conventional cell."], "values": {"band_gap_eV": 5.37, "gap_type": "indirect", "valence_top_at": "near k = (0.41, 0.32, −0.22)", "conduction_bottom_at": "zone-boundary point k = (1, 0, 0)", "least_direct_gap_eV": 5.54, "least_direct_gap_at": "zone-boundary point k = (1, 0, 0)", "band_gap_with_spin_orbit_eV": 5.36, "least_direct_gap_with_spin_orbit_eV": 5.53}, "structure": {"cell": {"a": 10.966, "b": 5.86, "c": 7.747, "beta": 121.09}, "sites": [["Na", "8f", 0.1747, 0.1178, 0.3061], ["Sn", "4e", 0, 0.5967, 0.25], ["F", "8f", 0.0332, 0.3113, 0.4345], ["F", "8f", 0.2253, 0.4975, 0.3649]], "relaxed_in": "r²SCAN", "starting_structure": "a calculated one from the Alexandria database"}, "ground_state": {"method": "r²SCAN", "program": "dft", "energy_above_hull_meV_per_atom": 63, "band_gap_eV": 4.65, "band_gap_with_spin_orbit_eV": 4.64, "magnetic_order": "none"}, "notes_on_the_results": {"on_the_method": {"known_error": "In our tests on ten ionic halides to which it gave 4 to 6 eV, HSE06 was 1.1 to 2.6 eV narrower than the measured band gap."}}, "run_times": {"this_property": ["HSE06 single point with band energies, 2 runs (14 atoms): 14 s (18 k-points, bands at 2 k-points) and 17 s (30 k-points, bands at 6 k-points) on 16 vCPUs (Intel Xeon).", "HSE06+SOC single point with band energies (14 atoms, 18 k-points, bands at 2 k-points): 2.1 min on 16 vCPUs (Intel Xeon).", "Together these used 42 vCPU-minutes."]}}